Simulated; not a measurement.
{"formula": "Ca2Ni3PtSb4", "space_group": "P-4m2", "property": "relaxed structure and formation energy", "method": {"name": "r²SCAN", "program": "our DFT code", "known_error": "On compounds other than oxides and halides in our tests, it missed measured formation enthalpies by 0.06 eV per atom and volumes by 1.6% on average. Its competing phases and elements may have used any of our builds. Put on one zero, their energies agreed within 0.13 meV per atom in nine of ten, but about one magnetic run in fifty ended in another state."}, "notes": ["A learned potential took the relaxation's first steps, and DFT finished it. No distortion of lower symmetry was looked for, except any that an order of spins or orbitals brings, so the crystal may be unstable against one.", "The values with spin–orbit coupling rest on a further run, with no atom moved. All the others leave it out. In our tests on six compounds, our DFT code and VASP differed by 0.01 eV per atom on average in the coupling's effect on the formation energy.", "The hull is built from a list of measured and predicted phases of these elements, in the same method. Most of those were relaxed by a learned potential and then loosely by DFT, which in a few left the potential's cell as it was.", "In our tests the cohesive energies of 22 transition metals missed by 0.4 eV per atom on average, and a compound carries its elements' errors in proportion.", "The states at the Fermi level are averaged over about 0.1 eV.", "A label such as Ni1 counts that element's sites, in the structure's order.", "Our list of phases has no other structure of this formula, so none was compared."], "structure": {"cell": {"a": 4.465, "c": 10.216}, "sites": [["Ca", "2g", 0, 0.5, 0.241], ["Ni", "1a", 0, 0, 0], ["Ni", "2g", 0, 0.5, 0.6209], ["Pt", "1b", 0.5, 0.5, 0], ["Sb", "1c", 0.5, 0.5, 0.5], ["Sb", "1d", 0, 0, 0.5], ["Sb", "2g", 0, 0.5, 0.8629]], "relaxed_in": "r²SCAN", "before_relaxation": {"source": "a calculated one from the Alexandria database", "space_group": "P-4m2", "cell": {"a": 4.53, "c": 10.188}, "sites": [["Ca", "2g", 0, 0.5, 0.2396], ["Ni", "1a", 0, 0, 0], ["Ni", "2g", 0, 0.5, 0.6203], ["Pt", "1b", 0.5, 0.5, 0], ["Sb", "1c", 0.5, 0.5, 0.5], ["Sb", "1d", 0, 0, 0.5], ["Sb", "2g", 0, 0.5, 0.864]]}}, "values": {"formation_energy_eV_per_atom": -0.594, "energy_above_hull_meV_per_atom": 58, "cohesive_energy_eV_per_atom": 3.99, "band_gap_eV": 0.0, "states_at_fermi_level_per_eV_per_atom": 0.5, "unenhanced_sommerfeld_coefficient_mJ_per_K2_per_mol_of_atoms": 1.19, "density_g_per_cm3": 7.65, "volume_Å3_per_atom": 20.36, "magnetic_order": "none", "formation_energy_with_spin_orbit_eV_per_atom": -0.584, "band_gap_with_spin_orbit_eV": 0.0, "states_at_fermi_level_with_spin_orbit_per_eV_per_atom": 0.51, "dimensions_of_bonding": 3, "is_polar": false, "nearest_neighbours_Å": {"Ni–Sb": 2.47, "Pt–Sb": 2.64, "Ca–Ni": 3.32}, "neighbours": {"Ca": "6 Ni (2 at 3.32 and 4 at 3.46 Å), 2 Pt at 3.32 Å and 8 Sb (4 at 3.33 and 4 at 3.46 Å) [1 more Sb at 3.86 Å]", "Ni1": "4 Sb at 2.64 Å, 4 Pt at 3.16 Å and 4 Ca at 3.32 Å", "Ni2": "5 Sb (1 at 2.47 and 4 at 2.55 Å) and 4 Ca at 3.46 Å", "Pt": "4 Sb at 2.64 Å, 4 Ni at 3.16 Å and 4 Ca at 3.32 Å", "Sb1 and Sb2": "4 Ni at 2.55 Å, 4 Sb at 3.16 Å and 4 Ca at 3.46 Å", "Sb3": "3 Ni (1 at 2.47 and 2 at 2.64 Å), 2 Pt at 2.64 Å and 4 Ca at 3.33 Å [1 more Ca at 3.86 Å]"}, "lowest_mixture_of_other_formulas": [{"formula": "NiSb", "space_group": "P6_3/mmc", "share_of_atoms": 0.45, "formation_energy_eV_per_atom": -0.255, "structure_is_from": "the Materials Project"}, {"formula": "CaPtSb", "space_group": "Pnma", "share_of_atoms": 0.3, "formation_energy_eV_per_atom": -1.086, "structure_is_from": "the Materials Project"}, {"formula": "Ca4Sb3", "space_group": "Pbam", "share_of_atoms": 0.175, "formation_energy_eV_per_atom": -1.208, "structure_is_by_analogy": true}, {"formula": "Ni", "share_of_atoms": 0.075}], "energy_above_that_mixture_meV_per_atom": 58}, "notes_on_the_results": {"notes": ["The formation energy is relative to fcc Ca, ferromagnetic fcc Ni, fcc Pt and rhombohedral Sb.", "No lower state came from starting with parallel or opposed spins."]}, "run_times": {"relaxation_and_ground_state": ["The learned potential PET-OMat, first guess at the structure, which DFT may not use (10 atoms): 11 s on 4 vCPUs (AMD EPYC).", "Our DFT code, r²SCAN single point, 9 runs (10 atoms): from 12 s (196 k-points, light settings) to 32 s (432 k-points) on 4 vCPUs (AMD EPYC), summing to 3.0 min.", "Our DFT code, r²SCAN single point, 3 runs (20 atoms, spin-polarised, light settings): from 22 s (98 k-points) to 42 s (128 k-points) on 16 vCPUs (AMD EPYC), summing to 89 s.", "Our DFT code, r²SCAN relaxation (10 atoms, 196 k-points, 4 steps): 13 s on 16 vCPUs (AMD EPYC).", "Our DFT code, r²SCAN single point with band energies (10 atoms, 256 k-points, bands at 115 k-points): 16 s on 16 vCPUs (AMD EPYC).", "Our DFT code, r²SCAN single point with density of states (10 atoms, 147 k-points, 1,176-point k-mesh for the density of states): 15 s on 16 vCPUs (AMD EPYC).", "Our DFT code, r²SCAN+SOC single point with density of states (10 atoms, 147 k-points, 1,176-point k-mesh for the density of states): 62 s on 16 vCPUs (AMD EPYC).", "Together these used 65 vCPU-minutes."]}}